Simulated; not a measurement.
{"formula": "Zr3Ti2Co4", "space_group": "C2/m", "property": "plasma frequency and Fermi velocity", "method": {"name": "r²SCAN", "program": "The DFT code and BoltzTraP2 26.3.1", "known_error": "In our tests on 28 metals, its plasma frequencies missed the measured ones by 13% in the median and were mostly too high, most of all in the magnets Fe and FeSn, at 1.7 and 2.6 times the measured."}, "notes": ["BoltzTraP2 interpolated the bands from 1564 irreducible k-points. The sums over the Fermi surface are at 300 K, without spin–orbit coupling. The plasma frequency is Drude's, unscreened. All electrons are taken to have one mean free path λ, which isn't calculated. Correlations that make electrons heavier are left out.", "These are the figures of the magnetic order that is given, and can change much with that order.", "The remaining notes are on the crystal's structure and ground state.", "r²SCAN puts the magnetic metals Cr, Fe and Co too low in energy beside many of their compounds, so one that has been made can seem unstable, most of all where that element is among its competing phases."], "caution": "The crystal's structure or ground state is in some doubt; see the notes after the results.", "values": {"plasma_frequency_eV": 2.49, "rms_fermi_velocity_1e5_m_per_s": 2.36, "resistivity_times_mean_free_path_1e-16_ohm_m2": 20.9, "lowest_plasma_frequency_eV": 2.13, "highest_plasma_frequency_eV": 2.82, "resistivity_times_mean_free_path_along_best_axis_1e-16_ohm_m2": 17.6, "resistivity_times_mean_free_path_along_worst_axis_1e-16_ohm_m2": 27.7}, "structure": {"cell": {"a": 9.092, "b": 3.951, "c": 8.036, "beta": 97.31}, "sites": [["Zr", "2a", 0, 0, 0], ["Zr", "4i", 0.3705, 0, 0.6145], ["Ti", "4i", 0.3238, 0, 0.2086], ["Co", "4i", 0.0813, 0, 0.6308], ["Co", "4i", 0.2944, 0, 0.9096]], "relaxed_in": "r²SCAN", "starting_structure": "a calculated one from the Alexandria database"}, "ground_state": {"method": "r²SCAN", "program": "dft", "energy_above_hull_meV_per_atom": 163, "magnetic_order": "antiferromagnetic", "kind_of_order_is_decided_in_this_method": false}, "notes_on_the_results": {"notes": ["The plasma frequency is 2.82 eV along b, 2.49 along a and 2.13 normal to the ab plane, with a root mean square of 2.49. On their own k-mesh, these sums have 0.68 states per eV and atom at the Fermi level.", "The resistivity times λ is 17.6 × 10⁻¹⁶ Ω m² along b, 19.9 at 8° from a and 27.7 at 8° from the normal to the ab plane, with a harmonic mean of 20.9.", "The remaining notes are on the crystal's structure and ground state.", "The magnetic order is undecided, since the lowest states are too close to rank with confidence. DFT often gives a metal weak moments that the real one lacks, so this one's may not be real."]}, "run_times": {"this_property": ["r²SCAN single point with band energies, 12 runs (18 atoms, 392 k-points, spin-polarised): from 70 s (bands at 69 k-points) to 6.0 min (bands at 312 k-points) on 16 vCPUs, summing to 37 min.", "BoltzTraP2, band interpolation and Boltzmann transport, 4 runs (18 atoms, 24 bands): from 5 s (69 irreducible k-points) to 14 s (1,564 irreducible k-points) on 4 vCPUs (AMD EPYC), summing to 32 s.", "Together these used 9.8 vCPU-hours."]}}